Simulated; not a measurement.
{"formula": "TlBi2NpO8", "space_group": "C2/m", "property": "band gap", "method": {"name": "HSE06, without phonons or spin–orbit coupling, but for the values that name the coupling", "program": "dft", "known_error": "In our three tests on gaps that end in an empty f level, HSE06 without spin–orbit coupling lay 0 to 1.1 eV above the measured optical gap."}, "notes": ["HSE06's band edges were sought on its k-mesh, at points where the ground state's bands lie at or near their edges, and where its own levels pointed to a narrower gap. So a place that symmetry doesn't fix is usually taken from those bands, and is only rough.", "The change that spin–orbit coupling makes to the gap is from HSE06 made self-consistent with it.", "Coordinates of k are in the reciprocal axes of the conventional cell.", "The remaining notes are on the crystal's structure and ground state.", "The ground state's two gaps alone don't show whether spin–orbit coupling has inverted the bands."], "structure": {"cell": {"a": 7.47, "b": 6.994, "c": 7.349, "beta": 91.97}, "sites": [["Tl", "2a", 0, 0, 0], ["Bi", "4i", 0.4799, 0, 0.7501], ["Np", "2c", 0, 0, 0.5], ["O", "4g", 0, 0.2892, 0], ["O", "4h", 0, 0.2927, 0.5], ["O", "4i", 0.1663, 0, 0.3144], ["O", "4i", 0.1943, 0, 0.7253]], "relaxed_in": "r²SCAN", "starting_structure": "a calculated one from the Alexandria database"}, "values": {"band_gap_eV": 1.48, "gap_type": "indirect", "valence_top_at": "near k = (0, 0.71, 0)", "conduction_bottom_at": "zone-boundary point k = (0, 0, 0.5)", "least_direct_gap_eV": 1.58, "least_direct_gap_at": "near k = (0, 0.71, 0)", "band_gap_with_spin_orbit_eV": 1.17, "least_direct_gap_with_spin_orbit_eV": 1.37}, "ground_state": {"method": "r²SCAN", "program": "dft", "energy_above_hull_meV_per_atom": 106, "band_gap_eV": 0.24, "band_gap_with_spin_orbit_eV": 0.11, "magnetic_order": "none"}, "run_times": {"this_property": ["HSE06 single point with band energies, 2 runs (12 atoms): 64 s (63 k-points, bands at 7 k-points) and 85 s (96 k-points, bands at 5 k-points) on 16 vCPUs (AMD EPYC).", "HSE06+SOC single point with band energies (12 atoms, 63 k-points, bands at 3 k-points): 8.4 min on 16 vCPUs (Intel Xeon).", "Together these used 2.9 vCPU-hours."]}}